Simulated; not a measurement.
{"material": "amorphous Ni₈₂P₁₁Zr₇", "nominal_atomic_percent": {"Ni": 82.0, "P": 11.0, "Zr": 7.0}, "how_its_cells_were_made": "The learned potential PET-MAD-S 1.6 cooled 6 melts of about 100 atoms (starting temperature 1600 to 1800 K) at 18 to 19 K/ps, with its pressure corrected to DFT's, to 45% of their starting temperature, and then to 300 K in a few ps. VASP, in r²SCAN at one k-point, with collinear spin from a ferromagnetic start, then relaxed each glass's atoms and volume at 0 K. So fast a quench leaves more disorder than a real glass has, and the composition may really crystallise or unmix.", "cell": "Number 5 of 6. One cell's values scatter about the glass's.", "atoms_in_the_cell": {"Ni": 84, "P": 12, "Zr": 7}, "structure": {"method": "A learned potential's quench, relaxed in r²SCAN by VASP.", "cubic_cell_side_angstrom": 10.549, "positions_angstrom": {"Ni": [[7.68, 1.28, 9.26], [3.61, 7.43, 5.5], [5.45, 4.48, 0.81], [6.67, 9.68, 2.79], [9.39, 6.74, 1.99], [3.27, 6.83, 7.84], [1.17, 6.65, 1.62], [8.13, 2.63, 1.49], [8.52, 2.81, 7.51], [7.13, 7.78, 4.29], [10.44, 8.91, 7.39], [2.96, 0.54, 8.76], [4.88, 7.34, 3.35], [1.6, 3.04, 5.48], [8.46, 1.68, 5.45], [8.03, 6.19, 10.18], [2.48, 9.04, 7.17], [4.05, 2.71, 4.47], [9.38, 8.06, 5.19], [10.42, 8.85, 1.01], [0.94, 6.94, 7.96], [7.99, 3.26, 3.77], [2.11, 2.67, 7.83], [1.21, 7.73, 5.58], [8.07, 3.74, 9.85], [7.14, 9.47, 8.95], [10.38, 2.18, 4.06], [6.96, 8.69, 6.68], [4.87, 8.95, 1.55], [1.77, 2.77, 10.52], [4.14, 5.21, 4.89], [6.2, 1.25, 4.47], [9.73, 5.21, 8.56], [6.28, 3.08, 8.36], [7.73, 8.45, 0.72], [4.21, 5.88, 9.75], [9.82, 4.31, 2.86], [8.82, 0.13, 0.8], [10.05, 6.08, 6.31], [2.66, 4.88, 0.72], [4.14, 5.08, 2.61], [0.3, 6.07, 4.02], [9.6, 3.86, 5.5], [7.54, 5.15, 7.67], [8.92, 9.06, 2.97], [2.54, 6.82, 3.55], [3.59, 6.96, 1.31], [8.48, 5.7, 4.28], [0.03, 2.27, 1.72], [1.35, 9.05, 9.42], [4.46, 2.06, 7.04], [5.84, 3.18, 2.81], [6.67, 1.08, 6.95], [1.96, 5.47, 6.06], [3.83, 0.63, 0.42], [6.13, 7.15, 8.57], [3.78, 2.84, 1.71], [6.02, 2.21, 0.33], [1.79, 4.84, 8.9], [1.11, 0.46, 0.13], [2.41, 0.84, 6.21], [5.35, 0.83, 9.0], [6.23, 5.39, 3.64], [10.3, 7.13, 10.02], [2.12, 1.21, 3.81], [9.93, 0.37, 9.02], [0.01, 2.93, 8.92], [8.67, 7.45, 8.14], [5.89, 6.87, 0.67], [0.26, 0.09, 2.55], [8.64, 10.48, 7.1], [5.28, 9.26, 4.84], [7.67, 4.93, 1.73], [4.86, 4.99, 7.55], [2.13, 6.95, 10.04], [2.69, 9.4, 4.46], [4.69, 10.24, 7.05], [8.52, 0.89, 3.16], [5.86, 6.5, 5.9], [6.3, 10.43, 0.43], [10.52, 1.73, 6.74], [7.8, 10.01, 4.95], [4.43, 0.57, 2.8], [0.56, 8.28, 3.34]], "P": [[3.47, 3.82, 6.34], [7.95, 6.72, 6.18], [9.17, 8.99, 9.67], [0.48, 4.18, 7.12], [1.11, 0.14, 7.78], [7.26, 7.01, 2.34], [4.87, 8.14, 7.05], [6.23, 5.09, 9.45], [6.54, 1.21, 2.22], [4.13, 0.54, 4.96], [9.43, 2.01, 10.44], [2.15, 1.44, 1.72]], "Zr": [[10.39, 4.7, 0.44], [6.45, 3.67, 5.72], [4.0, 3.17, 9.52], [4.25, 8.81, 9.61], [0.08, 10.3, 5.08], [1.82, 4.09, 3.15], [2.38, 9.19, 1.79]]}}, "density": {"method": "The volume that VASP's r²SCAN gave after the learned potential's quench.", "known_error": "Against 31 measured amorphous metals it was 3% high on average, and its root-mean-square error in a change was 9%.", "g_per_cm3": 8.4}}